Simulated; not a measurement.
{"formula": "LaV3O9", "space_group": "C222_1", "property": "electronic permittivity and Born charges", "method": {"name": "HSE06 perturbation theory, with the ions held, on the structure from r²SCAN", "program": "dft", "known_error": "In our tests of HSE06 on 19 crystals without moments, the electronic permittivity was typically 2% from the measured one, and at worst 35% too low."}, "notes": ["The indices and the reflectance, at normal incidence, hold well below the gap and above the vibrations, and the polarisability is by Clausius and Mossotti's relation. A single permittivity is a mean over directions, and the single index and the reflectance follow from the mean electronic permittivity. The principal indices are listed lowest first, and the birefringence is their spread.", "Tensors have x along a and y in the plane of a and b, and a Born tensor is that of the atom at its site's listed position, with a row for each direction of the field. An element's sites are numbered in the structure's order.", "The structure's stability wasn't tested in HSE06.", "The remaining notes are on the crystal's structure and ground state.", "In our tests on thirteen oxides of pentavalent V, the gap in r²SCAN was from 13% narrower than the measured one to 30% wider, and more often wider."], "caution": "The crystal's structure or ground state is in some doubt; see the notes after the results.", "structure": {"cell": {"a": 9.054, "b": 11.967, "c": 7.758}, "sites": [["La", "4a", 0.1125, 0, 0], ["V", "4a", 0.7482, 0, 0], ["V", "8c", 0.02, 0.3226, 0.4645], ["O", "4b", 0, 0.3672, 0.25], ["O", "8c", 0.0053, 0.186, 0.4776], ["O", "8c", 0.1349, 0.3883, 0.9361], ["O", "8c", 0.1414, 0.0221, 0.6696], ["O", "8c", 0.1799, 0.3704, 0.537]], "relaxed_in": "r²SCAN", "starting_structure": "a calculated one from the Alexandria database"}, "values": {"electronic_permittivity": 3.46, "refractive_index": 1.86, "principal_refractive_indices": [1.789, 1.881, 1.908], "birefringence": 0.119, "reflectance_below_the_gap": 0.09, "electronic_polarisability_Å3_per_formula_unit": 22.6, "electronic_permittivity_tensor": [[3.64, 0, 0], [0, 3.54, 0], [0, 0, 3.2]], "born_charges_e": [{"site": "La", "mean": 5.2, "tensor": [[6.0, 0, 0], [0, 5.58, 0.46], [0, -0.15, 4.02]]}, {"site": "V1", "mean": 4.35, "tensor": [[5.14, 0, 0], [0, 4.51, 0.83], [0, -0.69, 3.41]]}, {"site": "V2", "mean": 4.2, "tensor": [[4.0, 0.01, -0.24], [-0.44, 4.32, 0.64], [0.26, -0.48, 4.28]]}, {"site": "O1", "mean": -2.03, "tensor": [[-0.48, 0, 0.09], [0, -0.63, 0], [-0.4, 0, -4.97]]}, {"site": "O2", "mean": -1.94, "tensor": [[-0.97, -0.54, 0.09], [-0.64, -4.19, 0.21], [0.21, 0.6, -0.67]]}, {"site": "O3", "mean": -2.11, "tensor": [[-2.92, -2.08, 0.21], [-2.18, -2.55, 0.13], [0.64, 0.4, -0.86]]}, {"site": "O4", "mean": -2.09, "tensor": [[-2.38, 0.18, 1.19], [0.14, -0.99, -0.05], [1.14, -0.12, -2.89]]}, {"site": "O5", "mean": -1.82, "tensor": [[-3.06, -1.25, -0.48], [-1.12, -1.32, -0.26], [-0.91, -0.5, -1.07]]}]}, "ground_state": {"method": "r²SCAN", "program": "dft", "energy_above_hull_meV_per_atom": 34, "magnetic_order": "none"}, "notes_on_the_results": {"notes": ["The remaining notes are on the crystal's structure and ground state.", "Another structure of this formula, one from the Materials Project in space group P2_1/m, lies 19 meV per atom below the crystal."]}, "run_times": {"this_property": ["HSE06 single point (26 atoms, 8 k-points): 17 s on 16 vCPUs (AMD EPYC).", "HSE06 DFPT permittivity and Born charges with their ground state (26 atoms, 8 k-points, further k-points of its own for the field's response): 2.6 min on 16 vCPUs (Intel Xeon).", "Together these used 46 vCPU-minutes."]}}